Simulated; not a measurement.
{"formula": "Mg4NiPt3", "space_group": "I4/mmm", "property": "orbital make-up of the electronic states", "method": {"name": "r²SCAN, with Löwdin's projections of the states", "program": "our DFT code", "known_error": "In our tests on 61 crystals, our DFT code and VASP agreed within 0.05 eV on a centre and 1 point on a share nine times in ten, but another choice of orbitals often changes a share by 10 to 60% of itself, and typically moves a centre by 0.1 eV, or by 0.3 for an early metal's d and 0.7 for a metal's p."}, "notes": ["Our DFT code projects the states on free atoms' orbitals, made orthogonal by Löwdin's method, and our own script averages over energy, so counts and shares are approximate.", "A shell's centre is the mean energy of the middle 80% of its filled states, over all its element's atoms, and its marks are the means around their 10% and 90% points. Its count includes its share of the bonds, so a formally empty shell has one too.", "Energies are from the Fermi level, and states are counted down to −12 eV. A shell may have gaps between its marks, so its centre is a mean and needn't be a level. Weight in a distant band can pull a mark far out, and the centre too.", "Densities of states are of both spins, and are converged to about 5%, except beside narrow peaks and in dips. Those at the Fermi level are averaged over about 0.1 eV, so beside a steep edge they take in its tail.", "These states are calculated without spin–orbit coupling, which would split Pt 5d."], "caution": "Some of these results are doubtful; see the notes after them.", "structure": {"cell": {"a": 4.475, "c": 12.03}, "sites": [["Mg", "8g", 0, 0.5, 0.1237], ["Ni", "2a", 0, 0, 0], ["Pt", "2b", 0, 0, 0.5], ["Pt", "4e", 0, 0, 0.2471]], "relaxed_in": "r²SCAN", "starting_structure": "a calculated one from the Alexandria database"}, "values": {"filled_shells": {"Ni 3d": {"electrons_per_atom": 9.1, "centre_eV": -1.44, "lower_mark_eV": -2.6, "upper_mark_eV": -0.9}, "Pt 5d": {"electrons_per_atom": 9.4, "centre_eV": -3.45, "lower_mark_eV": -4.8, "upper_mark_eV": -2.0}}, "states_at_the_fermi_level_per_eV_per_atom": 0.35, "mean_states_per_eV_per_atom_in_ranges_from_the_fermi_level": {"−1.5 to 0 eV": 0.83, "−0.3 to 0 eV": 0.37, "0 to 0.3 eV": 0.32, "0 to 1.5 eV": 0.31}, "shares_at_the_fermi_level_percent": {"Pt 5d": 26, "Ni 3d": 22, "the rest": 52}, "states_at_the_fermi_level_per_eV_per_atom_of_its_element": {"Ni 3d": 0.61, "Pt 5d": 0.24}}, "ground_state": {"method": "r²SCAN", "program": "our DFT code", "energy_above_hull_meV_per_atom": 42, "magnetic_order": "none"}, "notes_on_the_results": {"notes": ["Within 1.5 eV of the Fermi level the density of states, per eV and atom and averaged over about 0.1 eV, is highest (2.93) at −1.40 eV. It stays above half of that from −1.58 to −1.23 eV, which reaches beyond those 1.5 eV. Within 1.5 eV of the Fermi level it is lowest (0.20) at −0.45 eV.", "The rest of the states lies in shells that aren't named, such as most elements' outer s, or in no orbital, as between the atoms. At the Fermi level it is so large that the named shells are a poor description. Most metals' empty p shells aren't projected on, so their neighbours' counts and shares take in part of that weight."]}, "run_times": {"this_property": ["Our DFT code, r²SCAN single point with density of states (8 atoms, 9×9×9 k-mesh, 16×16×16 k-mesh for the density of states): 19 s on 16 vCPUs (AMD EPYC)."]}}